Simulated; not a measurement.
{"formula": "Zn2O(SO4)", "space_group": "C2/m", "property": "infrared spectrum", "method": {"name": "r²SCAN, from the harmonic vibrations at Γ and the Born charges", "program": "dft", "known_error": "In our tests of r²SCAN on 200 measured infrared and Raman lines of 41 crystals, half of the frequencies were within 1.6% and nine in ten within 7%, soft ones worst, but no intensity was compared with a measurement."}, "notes": ["By symmetry, the optical modes are 13Ag + 8Bg, seen in Raman spectra alone; and 10Au + 14Bu, seen in infrared spectra alone.", "Only a few kinds of bond are examined in naming a mode's motion, so it may also stretch others.", "The lines are at their harmonic, transverse frequencies, and a negative one is imaginary. Stability away from Γ wasn't calculated. Intensities are areas, averaged over directions and for a mole of the formula as it's written. A relative one has the largest as 100, and is null where symmetry forbids the line. Brackets give the direction of the field that is absorbed. Only the main shares of the kinetic energy are given.", "The remaining notes are on the crystal's structure and ground state.", "The gap in r²SCAN is typically 20 to 30% too narrow, by our tests."], "caution": "Some of these results are doubtful; see the notes after them.", "structure": {"cell": {"a": 9.685, "b": 6.172, "c": 7.626, "beta": 119.27}, "sites": [["Zn", "4e", 0.25, 0.25, 0], ["Zn", "4i", 0.0718, 0, 0.2184], ["S", "4i", 0.3886, 0, 0.6877], ["O", "4i", 0.1539, 0, 0.0294], ["O", "4i", 0.2811, 0, 0.4711], ["O", "4i", 0.3023, 0, 0.8028], ["O", "8j", -0.006, 0.3058, 0.7433]], "relaxed_in": "r²SCAN", "starting_structure": "a calculated one from the Open Quantum Materials Database"}, "values": {"infrared_active_lines": 24, "strongest_line_cm-1": null, "as_calculated_for_the_unstable_structure": {"strongest_line_cm-1": 1196, "its_intensity_km_per_mol": 1124, "total_intensity_km_per_mol": 4900, "highest_polar_longitudinal_frequency_cm-1": 1283, "lines": [{"frequency_cm-1": -25, "symmetry": "Au (∥ b)", "relative_intensity": 2, "raman_active": false, "kinetic_energy": "Zn 94%"}, {"frequency_cm-1": 67, "symmetry": "Au (∥ b)", "relative_intensity": 0, "raman_active": false, "kinetic_energy": "Zn 96%"}, {"frequency_cm-1": 87, "symmetry": "Ag", "relative_intensity": null, "raman_active": true, "kinetic_energy": "O 90%", "motion": "turns SO₄ groups"}, {"frequency_cm-1": 96, "symmetry": "Bu (⊥ b)", "relative_intensity": 7, "raman_active": false, "kinetic_energy": "O 60%, Zn 37%"}, {"frequency_cm-1": 108, "symmetry": "Bg", "relative_intensity": null, "raman_active": true, "kinetic_energy": "Zn 56%, O 30%"}, {"frequency_cm-1": 119, "symmetry": "Ag", "relative_intensity": null, "raman_active": true, "kinetic_energy": "O 68%, S 30%", "motion": "shifts SO₄ groups"}, {"frequency_cm-1": 119, "symmetry": "Au (∥ b)", "relative_intensity": 0, "raman_active": false, "kinetic_energy": "O 90%", "motion": "turns SO₄ groups"}, {"frequency_cm-1": 120, "symmetry": "Bu (⊥ b)", "relative_intensity": 9, "raman_active": false, "kinetic_energy": "O 47%, Zn 44%"}, {"frequency_cm-1": 126, "symmetry": "Bg", "relative_intensity": null, "raman_active": true, "kinetic_energy": "O 88%", "motion": "turns SO₄ groups"}, {"frequency_cm-1": 133, "symmetry": "Bu (⊥ b)", "relative_intensity": 3, "raman_active": false, "kinetic_energy": "Zn 84%, O 15%"}, {"frequency_cm-1": 150, "symmetry": "Bg", "relative_intensity": null, "raman_active": true, "kinetic_energy": "O 78%"}, {"frequency_cm-1": 155, "symmetry": "Bu (⊥ b)", "relative_intensity": 5, "raman_active": false, "kinetic_energy": "Zn 59%, O 28%"}, {"frequency_cm-1": 156, "symmetry": "Ag", "relative_intensity": null, "raman_active": true, "kinetic_energy": "Zn 81%"}, {"frequency_cm-1": 159, "symmetry": "Au (∥ b)", "relative_intensity": 11, "raman_active": false, "kinetic_energy": "O 68%, Zn 27%"}, {"frequency_cm-1": 187, "symmetry": "Au (∥ b)", "relative_intensity": 1, "raman_active": false, "kinetic_energy": "Zn 80%, O 17%"}, {"frequency_cm-1": 214, "symmetry": "Ag", "relative_intensity": null, "raman_active": true, "kinetic_energy": "Zn 53%, O 36%"}, {"frequency_cm-1": 219, "symmetry": "Bu (⊥ b)", "relative_intensity": 16, "raman_active": false, "kinetic_energy": "Zn 51%, O 41%"}, {"frequency_cm-1": 242, "symmetry": "Ag", "relative_intensity": null, "raman_active": true, "kinetic_energy": "Zn 51%, O 39%"}, {"frequency_cm-1": 306, "symmetry": "Au (∥ b)", "relative_intensity": 11, "raman_active": false, "kinetic_energy": "O 78%, Zn 19%", "motion": "turns SO₄ groups"}, {"frequency_cm-1": 310, "symmetry": "Bg", "relative_intensity": null, "raman_active": true, "kinetic_energy": "O 74%, Zn 18%", "motion": "stretches Zn–O"}, {"frequency_cm-1": 317, "symmetry": "Bu (⊥ b)", "relative_intensity": 5, "raman_active": false, "kinetic_energy": "Zn 80%, O 19%"}, {"frequency_cm-1": 377, "symmetry": "Ag", "relative_intensity": null, "raman_active": true, "kinetic_energy": "O 95%", "motion": "stretches Zn–O"}, {"frequency_cm-1": 408, "symmetry": "Bu (⊥ b)", "relative_intensity": 18, "raman_active": false, "kinetic_energy": "O 81%, Zn 17%", "motion": "stretches Zn–O"}, {"frequency_cm-1": 429, "symmetry": "Bg", "relative_intensity": null, "raman_active": true, "kinetic_energy": "O 100%", "motion": "bends SO₄ groups"}, {"frequency_cm-1": 429, "symmetry": "Au (∥ b)", "relative_intensity": 3, "raman_active": false, "kinetic_energy": "O 98%", "motion": "bends SO₄ groups"}, {"frequency_cm-1": 450, "symmetry": "Ag", "relative_intensity": null, "raman_active": true, "kinetic_energy": "O 97%", "motion": "bends SO₄ groups"}, {"frequency_cm-1": 462, "symmetry": "Bu (⊥ b)", "relative_intensity": 0, "raman_active": false, "kinetic_energy": "O 97%", "motion": "bends SO₄ groups"}, {"frequency_cm-1": 559, "symmetry": "Bg", "relative_intensity": null, "raman_active": true, "kinetic_energy": "O 97%", "motion": "stretches Zn–O"}, {"frequency_cm-1": 589, "symmetry": "Bu (⊥ b)", "relative_intensity": 5, "raman_active": false, "kinetic_energy": "O 77%, S 15%", "motion": "bends SO₄ groups"}, {"frequency_cm-1": 593, "symmetry": "Ag", "relative_intensity": null, "raman_active": true, "kinetic_energy": "O 91%", "motion": "stretches Zn–O"}, {"frequency_cm-1": 600, "symmetry": "Au (∥ b)", "relative_intensity": 5, "raman_active": false, "kinetic_energy": "O 75%, S 24%", "motion": "bends SO₄ groups"}, {"frequency_cm-1": 601, "symmetry": "Bu (⊥ b)", "relative_intensity": 29, "raman_active": false, "kinetic_energy": "O 76%", "motion": "stretches Zn–O"}, {"frequency_cm-1": 614, "symmetry": "Bg", "relative_intensity": null, "raman_active": true, "kinetic_energy": "O 78%, S 22%", "motion": "bends SO₄ groups"}, {"frequency_cm-1": 615, "symmetry": "Ag", "relative_intensity": null, "raman_active": true, "kinetic_energy": "O 78%, S 21%", "motion": "bends SO₄ groups"}, {"frequency_cm-1": 630, "symmetry": "Bu (⊥ b)", "relative_intensity": 5, "raman_active": false, "kinetic_energy": "O 78%, S 21%", "motion": "bends SO₄ groups"}, {"frequency_cm-1": 637, "symmetry": "Ag", "relative_intensity": null, "raman_active": true, "kinetic_energy": "O 83%, S 17%", "motion": "bends SO₄ groups"}, {"frequency_cm-1": 659, "symmetry": "Au (∥ b)", "relative_intensity": 26, "raman_active": false, "kinetic_energy": "O 80%, Zn 19%", "motion": "stretches Zn–O"}, {"frequency_cm-1": 984, "symmetry": "Bu (⊥ b)", "relative_intensity": 6, "raman_active": false, "kinetic_energy": "O 97%", "motion": "stretches S–O symmetrically"}, {"frequency_cm-1": 991, "symmetry": "Ag", "relative_intensity": null, "raman_active": true, "kinetic_energy": "O 95%", "motion": "stretches S–O"}, {"frequency_cm-1": 1036, "symmetry": "Bg", "relative_intensity": null, "raman_active": true, "kinetic_energy": "O 55%, S 44%", "motion": "stretches S–O antisymmetrically"}, {"frequency_cm-1": 1039, "symmetry": "Au (∥ b)", "relative_intensity": 93, "raman_active": false, "kinetic_energy": "O 55%, S 45%", "motion": "stretches S–O antisymmetrically"}, {"frequency_cm-1": 1070, "symmetry": "Ag", "relative_intensity": null, "raman_active": true, "kinetic_energy": "O 58%, S 42%", "motion": "stretches S–O antisymmetrically"}, {"frequency_cm-1": 1085, "symmetry": "Bu (⊥ b)", "relative_intensity": 75, "raman_active": false, "kinetic_energy": "O 56%, S 44%", "motion": "stretches S–O antisymmetrically"}, {"frequency_cm-1": 1183, "symmetry": "Ag", "relative_intensity": null, "raman_active": true, "kinetic_energy": "O 58%, S 42%", "motion": "stretches S–O antisymmetrically"}, {"frequency_cm-1": 1196, "symmetry": "Bu (⊥ b)", "relative_intensity": 100, "raman_active": false, "kinetic_energy": "O 61%, S 39%", "motion": "stretches S–O antisymmetrically"}]}}, "ground_state": {"method": "r²SCAN", "program": "dft", "energy_above_hull_meV_per_atom": 14, "magnetic_order": "none"}, "notes_on_the_results": {"notes": ["The second strongest line, at 1039 cm⁻¹, is 93% as strong as the strongest, so a small error could make them change places. No line or strength counts as a value, since the structure is unstable.", "The Born charges, as means over directions and each element's atoms, are 2.24 for Zn, 3.86 for S and −1.67 for O. A line's dipole needn't follow from the mean Born charges, since their principal values run from 1.79 to 2.58 for Zn and from −3.01 to −0.85 for O.", "An imaginary frequency means that in r²SCAN the crystal would distort along that vibration. Moving the atoms along the vibration at 25i cm⁻¹ would lower the space group to C2."]}, "run_times": {"this_property": ["r²SCAN DFPT Γ-point phonons, permittivity and Born charges with their ground state (16 atoms, 48 k-points, further k-points of its own for the field's response): 45 s on 16 vCPUs (Intel Xeon)."]}}